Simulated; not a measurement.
{"formula": "CaVSb2O8", "space_group": "Cmmm", "property": "orbital make-up of the electronic states", "method": {"name": "r²SCAN+U (U = 1 eV on V), with Löwdin's projections of the states", "program": "our DFT code", "known_error": "In our tests on eleven compounds of Cr to Ni, VASP's U, which acts on other orbitals than our DFT code's, gave the d states 1 to 9 points more of the valence edge, in one made the lowest empty state another band's, and moved the d states' centre up by up to 0.4 eV and the anion's p down by up to 0.6 in the five where those were compared, while another choice of orbitals often changes a share by 10 to 60% of itself."}, "notes": ["Our DFT code projects the states on free atoms' orbitals, made orthogonal by Löwdin's method, and our own script averages over energy, so counts and shares are approximate.", "A shell's centre is the mean energy of the middle 80% of its filled states, over all its element's atoms, and its marks are the means around their 10% and 90% points. Its count includes its share of the bonds, so a formally empty shell has one too.", "What a shell has below the lowest energy that is counted, as in the 2s bands of N, O and F, is left out, so its count can be short.", "Energies are from the valence-band top, and states are counted down to −12 eV, or −17 for Sb 5s. A shell may have gaps between its marks, so its centre is a mean and needn't be a level. Weight in a distant band can pull a mark far out, and the centre too.", "The U lowers the filled states of the shell that it acts on and raises the empty ones, so these figures depend on its size.", "The shares of the highest filled and the lowest empty state are means over any states that are degenerate with them. Those within 0.3 eV can differ, since a flatter band nearby can outweigh that state.", "The rest of the states lies in shells that aren't named, such as most elements' outer s, or in no orbital, as between the atoms. Most metals' empty p shells aren't projected on, so their neighbours' counts and shares take in part of that weight.", "The empty d shell of Ca is projected on for the shares, and not for the counts.", "The d shell of Ca is wide enough to take in part of the neighbours' states, so its weight in the filled states can be too high.", "These states are calculated without spin–orbit coupling, which would split Sb 5p.", "The remaining notes are on the crystal's structure and ground state.", "r²SCAN+U can choose the wrong magnetic order, or give one to a crystal that really has none.", "A U can give moments to a compound with one d electron that really has none, as it does the metal SrVO₃, and VO₂, whose ions really pair."], "caution": "The crystal's structure or ground state is in some doubt; see the notes after the results.", "values": {"filled_shells": {"V 3d": {"electrons_per_atom": 2.9, "centre_eV": -3.4, "lower_mark_eV": -6.3, "upper_mark_eV": -0.1}, "Sb 5s": {"electrons_per_atom": 0.7, "centre_eV": -9.2, "lower_mark_eV": -10.0, "upper_mark_eV": -7.8}, "Sb 5p": {"electrons_per_atom": 1.1, "centre_eV": -5.79, "lower_mark_eV": -6.7, "upper_mark_eV": -3.9}, "O 2p": {"electrons_per_atom": 5.0, "centre_eV": -3.49, "lower_mark_eV": -6.6, "upper_mark_eV": -1.7}}, "shares_within_0.3_eV_of_the_valence_band_top_percent": {"V 3d": 57, "O 2p": 39, "Sb 5p": 1, "Ca 3d": 1, "the rest": 2}, "shares_within_0.3_eV_of_the_conduction_band_bottom_percent": {"V 3d": 58, "O 2p": 17, "Sb 5s": 13, "Ca 3d": 2, "Sb 5p": 1, "the rest": 8}, "shares_of_the_highest_filled_state_percent": {"V 3d": 57, "O 2p": 40, "Sb 5p": 1, "the rest": 2}, "shares_of_the_lowest_empty_state_percent": {"V 3d": 49, "Sb 5s": 18, "O 2p": 15, "Ca 3d": 4, "Sb 5p": 1, "the rest": 13}}, "structure": {"cell": {"a": 6.561, "b": 6.913, "c": 6.27}, "sites": [["Ca", "2a", 0, 0, 0], ["V", "2d", 0, 0, 0.5], ["Sb", "4l", 0, 0.5, 0.2551], ["O", "4i", 0, 0.3234, 0], ["O", "4j", 0, 0.3031, 0.5], ["O", "8o", 0.2036, 0, 0.2857]], "relaxed_in": "r²SCAN+U (U = 1 eV on V)", "starting_structure": "a calculated one from the Alexandria database"}, "ground_state": {"method": "r²SCAN+U", "program": "our DFT code", "energy_above_hull_meV_per_atom": 122, "magnetic_order": "antiferromagnetic"}, "notes_on_the_results": {"notes": ["The remaining notes are on the crystal's structure and ground state.", "The electrons with a U may settle in several states, and this is the lowest that a search found in this cell."]}, "run_times": {"this_property": ["Our DFT code, r²SCAN+U single point with density of states, 2 runs (24 atoms, 5×5×5 k-mesh, 10×10×10 k-mesh for the density of states, spin-polarised): 50 to 54 s each on 16 vCPUs (AMD EPYC).", "Of these, the runs added for the analysis of the shells (methods run: r²SCAN+U) used 13 vCPU-minutes.", "Of these, the runs added for the analysis of the band edges (methods run: r²SCAN+U) used 14 vCPU-minutes.", "A calculation may also rest on runs that weren't added for it."]}}